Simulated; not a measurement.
{"formula": "LaZn5Al7", "space_group": "Imm2", "property": "Bader charges", "method": {"name": "r²SCAN, with Bader's analysis of the density", "program": "our DFT code", "known_error": "In our tests on over 100 crystals, our DFT code's and VASP's mean charges of an element differed by 0.01 e in the median, and by about 0.3 e at most, in perchlorates, where our DFT code's match a calculation with all the electrons."}, "notes": ["Sites are numbered by element in the order of the structure's list, and are given only where an element's atoms differ by 0.05 e or more.", "A Bader charge is not an oxidation state: in a salt it's usually smaller, and in an alloy it also counts how the atoms share the space.", "Our own script averages the atoms' charges, and gives any maximum of the density on a bond between two like atoms of a non-metal or metalloid to those atoms.", "Electrons between the atoms, as in an electride, count as an atom's unless the density has a maximum there."], "values": {"mean_charges_e": {"La": 1.27, "Zn": -0.62, "Al": 0.26}, "charges_of_unlike_sites_e": {"Zn1": -0.4, "Zn2": -0.67, "Al1": 0.25, "Al2": 0.32, "Al3": 0.21, "Al4": 0.24, "Al5": 0.28}, "mean_basin_volumes_Å3": {"La": 22.3, "Zn": 17.3, "Al": 15.7}}, "structure": {"cell": {"a": 5.19, "b": 9.125, "c": 9.245}, "sites": [["La", "2a", 0, 0, 0], ["Zn", "2b", 0, 0.5, 0.275], ["Zn", "8e", 0.2493, 0.253, 0.2473], ["Al", "2a", 0, 0, 0.3532], ["Al", "2a", 0, 0, 0.6402], ["Al", "2b", 0, 0.5, 0.7188], ["Al", "4d", 0, 0.2778, 0.4977], ["Al", "4d", 0, 0.3555, 0.996]], "relaxed_in": "r²SCAN", "starting_structure": "a calculated one from the Alexandria database"}, "ground_state": {"method": "r²SCAN", "program": "our DFT code", "energy_above_hull_meV_per_atom": 64, "magnetic_order": "none"}, "run_times": {"this_property": ["Our DFT code, r²SCAN single point with Bader charges (13 atoms, 500 k-points): 23 s on 16 vCPUs (AMD EPYC)."]}}